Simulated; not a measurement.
{"formula": "HfNi4Rh", "space_group": "F-43m", "property": "electric field gradients and quadrupole couplings", "method": {"name": "r²SCAN", "program": "our DFT code", "known_error": "In our tests on 74 crystals, none a known magnet or with a U, 83 quadrupole couplings lay typically 10% from the measured ones, but small ones can be far off, and in four salts with nearly degenerate d orbitals Fe's Mössbauer splittings were mostly 1.6 to 3 times too large."}, "notes": ["The gradients are for atoms at rest. Vzz is the tensor's principal value of largest size. A coupling is the size of eQVzz/h, for the isotope's tabulated quadrupole moment Q (Stone, IAEA, INDC(NDS)-0833, 2021).", "Spin–orbit coupling is left out, which can move the gradients at and beside Hf. In our tests it moved some heavy elements' by next to nothing, and Bi's in Bi₂Se₃ by over half.", "The gradient at Ni is less sure than the known error says. In our repeats of gradients over 0.3 × 10²¹ V/m² that passed our other checks, our DFT code's and VASP's sizes differed by over a quarter at 17 of 48 sites of Ni and 12 of 44 of Ir, against 4% of all others.", "The gradients are those of the magnetic state, whose order, uneven filling of the orbitals or slight distortion can give a site a gradient or an asymmetry that the structure's symmetry forbids. Where it makes a site's atoms differ, the largest is given. An NQR line leaves out the hyperfine field of that order, which would split it.", "The remaining notes are on the crystal's structure and ground state.", "The magnetic orders were compared without spin–orbit coupling, which is strong on Rh, and can change which is lowest."], "caution": "The crystal's structure or ground state is in some doubt; see the notes after the results.", "values": {"sites": {"Hf": {"Vzz_1e21_V_per_m2": 0.0}, "Ni": {"Vzz_1e21_V_per_m2": 1.01, "asymmetry": 0.0, "Vzz_axis": "along ⟨111⟩", "isotope": "61Ni", "quadrupole_coupling_size_MHz": 3.95, "highest_NQR_line_MHz": 1.97}, "Rh": {"Vzz_1e21_V_per_m2": 0.0}}}, "structure": {"cell": {"a": 6.685}, "sites": [["Hf", "4a", 0, 0, 0], ["Ni", "16e", 0.6236, 0.6236, 0.6236], ["Rh", "4c", 0.25, 0.25, 0.25]], "relaxed_in": "r²SCAN", "starting_structure": "a calculated one from the Alexandria database"}, "ground_state": {"method": "r²SCAN", "program": "our DFT code", "energy_above_hull_meV_per_atom": 11, "magnetic_order": "ferromagnetic"}, "notes_on_the_results": {"notes": ["Among the atoms of Ni, Vzz lies along 4 different directions.", "By Löwdin's projections, Ni's d orbitals hold 8.81 electrons, and dxy + dx²−y² − (dxz + dyz)/2 − dz² is +0.09, with z along the axis of Vzz. These counts move charge from anions to cations, so they compare only between sites with like neighbours, and to about 0.03 electron. A positive imbalance makes Vzz more positive, but uneven p orbitals, which aren't counted, often outweigh it.", "The remaining notes are on the crystal's structure and ground state.", "DFT often gives a metal weak moments that the real one lacks, so this one's may not be real."]}, "run_times": {"this_property": ["Our DFT code, r²SCAN single point with electric field gradients, 2 runs (6 atoms, spin-polarised): 85 s (14×14×14 k-mesh) and 2.6 min (17×17×17 k-mesh) on 4 vCPUs (Intel Xeon).", "Our DFT code, r²SCAN single point (6 atoms, 12×12×12 k-mesh, spin-polarised): 67 s on 4 vCPUs (Intel Xeon).", "Together these used 20 vCPU-minutes."]}}